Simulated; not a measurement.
{"material": "amorphous Si₅₇Sr₂₄Al₁₉ oxide", "nominal_atomic_percent": {"Al": 7.13, "O": 62.48, "Si": 21.39, "Sr": 9.01}, "how_its_cells_were_made": "The learned potential PET-MAD-S 1.6 cooled 6 melts of about 100 atoms (starting temperature 3900 to 4300 K) at 86 to 95 K/ps, with its pressure corrected to DFT's, to 45% of their starting temperature, and then to 300 K in a few ps. VASP, in r²SCAN+rVV10 without spin, then relaxed each glass's atoms and volume at 0 K. Springs kept the hot anions from pairing. So fast a quench leaves more disorder than a real glass has, and the composition may really crystallise or unmix.", "cell": "Number 6 of 6. One cell's values scatter about the glass's.", "atoms_in_the_cell": {"Al": 6, "O": 62, "Si": 22, "Sr": 9}, "structure": {"method": "A learned potential's quench, last relaxed in r²SCAN+rVV10 by our DFT code.", "cubic_cell_side_angstrom": 11.19, "positions_angstrom": {"Al": [[2.78, 10.15, 7.21], [0.02, 5.02, 10.34], [6.79, 1.89, 7.73], [6.36, 10.07, 7.58], [2.07, 0.55, 5.09], [2.8, 5.44, 3.98]], "O": [[5.34, 0.58, 4.14], [0.12, 3.71, 9.21], [8.16, 7.74, 9.46], [2.95, 2.53, 8.77], [3.22, 10.31, 8.89], [0.53, 8.12, 6.37], [10.41, 6.26, 9.44], [7.37, 0.27, 7.69], [1.78, 7.68, 1.34], [9.25, 7.2, 7.12], [9.75, 9.75, 6.44], [6.21, 5.73, 9.52], [5.39, 7.09, 6.2], [10.05, 0.67, 2.97], [0.29, 9.82, 1.71], [0.97, 10.42, 7.64], [9.15, 4.3, 7.58], [5.11, 2.14, 7.25], [6.77, 5.87, 3.99], [10.87, 0.82, 0.44], [7.11, 3.17, 3.46], [7.7, 3.58, 0.48], [2.12, 10.03, 5.36], [0.3, 4.01, 6.57], [0.8, 1.78, 5.24], [8.94, 10.21, 1.19], [7.1, 2.77, 9.17], [10.43, 8.8, 8.74], [2.7, 5.37, 2.25], [3.83, 6.48, 0.11], [2.59, 2.25, 0.39], [4.46, 8.62, 4.41], [6.59, 4.84, 6.33], [4.7, 1.55, 1.88], [7.66, 2.55, 6.31], [4.83, 9.84, 6.74], [8.24, 6.1, 0.19], [4.38, 0.45, 10.72], [4.72, 7.79, 2.09], [1.53, 4.16, 4.25], [4.41, 5.12, 4.7], [0.96, 8.56, 3.83], [6.52, 9.57, 2.84], [3.01, 8.3, 6.6], [8.73, 5.06, 2.45], [6.33, 7.71, 0.09], [2.78, 1.16, 3.62], [10.55, 7.28, 2.3], [5.2, 2.92, 10.98], [1.6, 5.41, 10.99], [8.83, 7.94, 4.66], [8.8, 4.55, 4.98], [3.93, 10.25, 2.47], [5.88, 9.94, 9.27], [4.11, 9.07, 11.0], [2.89, 3.17, 6.21], [2.97, 0.72, 6.66], [7.16, 1.09, 0.05], [2.13, 6.75, 4.87], [7.29, 8.92, 6.72], [10.36, 1.84, 7.7], [10.29, 4.36, 0.51]], "Si": [[4.11, 1.8, 0.37], [8.69, 8.44, 6.14], [8.77, 4.72, 0.84], [4.76, 7.78, 0.49], [7.16, 6.7, 10.29], [5.01, 9.13, 2.98], [4.42, 10.24, 9.94], [4.53, 8.44, 5.99], [0.57, 8.32, 2.26], [8.07, 4.11, 6.4], [5.75, 5.82, 5.28], [9.58, 7.39, 8.72], [3.49, 2.11, 7.37], [1.77, 8.33, 5.25], [11.09, 9.3, 7.32], [4.18, 0.54, 3.06], [7.78, 4.58, 3.65], [10.32, 10.98, 1.59], [2.39, 6.24, 0.94], [10.55, 3.41, 7.83], [1.36, 3.28, 5.59], [6.83, 2.56, 10.74]], "Sr": [[1.1, 1.14, 9.64], [0.81, 2.47, 2.01], [7.36, 0.69, 2.41], [8.23, 7.98, 2.25], [8.3, 10.56, 10.09], [4.07, 4.63, 9.63], [5.25, 2.77, 4.86], [9.58, 0.89, 5.64], [10.69, 6.34, 4.62]]}}, "density": {"method": "The volume that VASP's r²SCAN+rVV10 gave after the learned potential's quench.", "known_error": "It was 4% from the measured density (root mean square) in 45 oxide glasses and dense films.", "g_per_cm3": 3.03}, "thermal_conductivity": {"method": "Calculated by the harmonic theory of Allen and Feldman, in r²SCAN+rVV10 without spin, by our plane-wave PAW DFT code. That relaxed the cell's atoms again at its volume, to 0.003 eV/Å, and found its force constants by perturbation theory, at 500 eV and Γ. They were interpolated to 4×4×4 wavevectors, with the long-ranged forces of the Born charges. A mode's diffusivity sums its couplings to the others by the heat flux, and we gave that sum's delta function a Gaussian's standard deviation of 1.4 meV, which is four spacings of the lower half of the modes. The modes have Bose–Einstein statistics, and the structure is frozen at every temperature. Anharmonicity, the long free paths of sound waves, any electrons' heat and a film's interfaces are left out.", "known_error": "It usually reads low, and it failed its check on films. For about 55 bulk oxide glasses at room temperature, it gave a median 0.8 of the measured value, and 0.65 to 1.1 for eight in ten. About a quarter of those were measured as diffusivities, which we multiplied by our own heat capacities. For 19 oxide and nitride films the median was 0.8 too, but that range was 0.5 to 1.6, and it predicted the changes between one laboratory's films no better than assuming none. In–Zn and In–Ga–Zn oxides read 0.45 to 0.75, and no oxide of Hf or Zr could be checked. Other temperatures are nearly unchecked, and the cold values can be much lower still, as Si₃N₄'s was at 100 K.", "at_300_k_w_per_m_k": 0.775, "along_x_y_and_z_at_300_k_w_per_m_k": [0.815, 0.687, 0.824], "by_temperature_w_per_m_k": {"100 K": 0.408, "150 K": 0.55, "200 K": 0.65, "250 K": 0.721, "300 K": 0.775, "400 K": 0.849, "500 K": 0.894, "600 K": 0.924}}, "dielectric_response": {"method": "Perturbation theory in r²SCAN+rVV10 by our DFT code, on a shifted 2×2×2 mesh, with the ions' part from the harmonic modes at Γ. One soft mode can dominate that part in a cell.", "known_error": "These weren't themselves checked against measurements. In 356 oxide cells both constants were a median 2% above those of a method in VASP, whose static constant erred by about 25% against measured oxides. That one was 1.6 to 1.8 times too high for five of nine films with much La or Zr, and only 0.4 to 0.6 of the four highest measured constants, those of Nb₂O₅, SrTa₂O₆, LaLuO₃ and a bismuth borate.", "electronic_dielectric_constant": 2.49, "static_dielectric_constant": 7.03, "mean_born_charges_e": {"Al": 2.7, "O": -1.72, "Si": 3.11, "Sr": 2.42}}, "run_times": ["r²SCAN+rVV10 relaxation, perturbation theory with a field and Allen–Feldman sums in our DFT code (99 atoms): 434 s on 16 vCPUs (AMD EPYC)."]}